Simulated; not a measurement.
{"formula": "CrCo2Ir", "space_group": "Amm2", "property": "relaxed structure and formation energy", "method": {"name": "r²SCAN", "program": "dft", "known_error": "On magnetic metals in our tests, it missed measured formation enthalpies by 0.08 eV per atom and volumes by 2% on average. Its competing phases and elements may have used any of our builds. Put on one zero, their energies agreed within 0.13 meV per atom in nine of ten, but about one magnetic run in fifty ended in another state."}, "notes": ["A learned potential took the relaxation's first steps, and DFT finished it. No distortion of lower symmetry was looked for, except any that an order of spins or orbitals brings, so the crystal may be unstable against one.", "The values with spin–orbit coupling rest on a further run, with no atom moved and the spins started along c. All the others leave it out.", "The hull is built from a list of measured and predicted phases of these elements, in the same method. Most of those were relaxed by a learned potential and then loosely by DFT, which in a few left the potential's cell as it was.", "In our tests the cohesive energies of 22 transition metals missed by 0.4 eV per atom on average, and a compound carries its elements' errors in proportion.", "The states at the Fermi level are averaged over about 0.1 eV.", "A label such as Cr1 counts that element's sites, in the structure's order.", "The formation energy is relative to antiferromagnetic bcc Cr, ferromagnetic fcc Co (lower in r²SCAN than its usual form) and fcc Ir.", "Our list of phases has no other structure of this formula, so none was compared.", "r²SCAN puts the magnetic metals Cr, Fe and Co too low in energy beside many of their compounds, so one that has been made can seem unstable, most of all where that element is among its competing phases. In our tests, the formation energies of CoSb, Co₂P, Zr₂Co, HfCo₂, FeGe, FeSi and Cr₃Si lay about 0.1 to 0.2 eV per atom above measured ones, but those of Pt's alloys with Cr or Fe (CrPt₃, FePt, FePt₃ and Fe₃Pt) lay about as far below.", "r²SCAN can give a metal moments that are too large, or that the real one lacks, and can choose the wrong order."], "structure": {"cell": {"a": 4.156, "b": 5.327, "c": 8.887}, "sites": [["Cr", "2a", 0, 0, 0], ["Cr", "2b", 0.5, 0, 0.3236], ["Co", "2a", 0, 0, 0.4937], ["Co", "2b", 0.5, 0, 0.8256], ["Co", "4d", 0, 0.2344, 0.7485], ["Ir", "4e", 0.5, 0.2446, 0.5776]], "relaxed_in": "r²SCAN", "before_relaxation": {"source": "a calculated one from the Open Quantum Materials Database", "space_group": "Amm2", "cell": {"a": 4.074, "b": 5.239, "c": 8.885}, "sites": [["Cr", "2a", 0, 0, 0], ["Cr", "2b", 0.5, 0, 0.3358], ["Co", "2a", 0, 0, 0.5006], ["Co", "2b", 0.5, 0, 0.8366], ["Co", "4d", 0, 0.2489, 0.761], ["Ir", "4e", 0.5, 0.2483, 0.588]]}}, "values": {"formation_energy_eV_per_atom": -0.025, "energy_above_hull_meV_per_atom": 100, "cohesive_energy_eV_per_atom": 5.04, "band_gap_eV": 0.0, "states_at_fermi_level_per_eV_per_atom": 0.63, "unenhanced_sommerfeld_coefficient_mJ_per_K2_per_mol_of_atoms": 1.48, "density_g_per_cm3": 12.22, "volume_Å3_per_atom": 12.3, "magnetic_order": "ferrimagnetic", "kind_of_order_is_decided_in_this_method": true, "net_moment_μB_per_formula_unit": 0.92, "formation_energy_with_spin_orbit_eV_per_atom": -0.027, "band_gap_with_spin_orbit_eV": 0.0, "states_at_fermi_level_with_spin_orbit_per_eV_per_atom": 0.63, "dimensions_of_bonding": 3, "is_polar": true, "nearest_neighbours_Å": {"Co–Co": 2.5, "Co–Ir": 2.56, "Cr–Co": 2.56}, "neighbours": {"Cr1": "8 Co at 2.56 to 2.66 Å and 4 Ir at 2.58 Å [anticuboctahedron]", "Cr2": "8 Co (2 at 2.57, 4 at 2.60 and 2 at 2.66 Å) and 4 Ir (2 at 2.58 and 2 at 2.61 Å) [anticuboctahedron]", "Co1": "4 Ir at 2.56 Å, 4 Cr (2 at 2.57 and 2 at 2.66 Å) and 4 Co (2 at 2.59 and 2 at 2.60 Å) [anticuboctahedron]", "Co2": "4 Co at 2.52 Å, 4 Ir (2 at 2.56 and 2 at 2.62 Å) and 4 Cr (2 at 2.59 and 2 at 2.66 Å) [anticuboctahedron]", "Co3": "6 Co at 2.50 to 2.83 Å, 4 Cr (1 at 2.56, 2 at 2.60 and 1 at 2.62 Å) and 2 Ir at 2.57 Å [anticuboctahedron]", "Ir": "6 Co (3 at 2.56, 2 at 2.57 and 1 at 2.62 Å), 4 Cr (3 at 2.58 and 1 at 2.61 Å) and 2 Ir at 2.61 and 2.72 Å [anticuboctahedron]"}, "shortest_distances_of_other_pairs_Å": {"Cr–Cr": 3.55}, "lowest_mixture_of_other_formulas": [{"formula": "CrIr", "space_group": "Pmma", "share_of_atoms": 0.5, "formation_energy_eV_per_atom": -0.249, "structure_is_by_analogy": true}, {"formula": "Co", "share_of_atoms": 0.5}], "energy_above_that_mixture_meV_per_atom": 100}, "run_times": {"relaxation_and_ground_state": ["The learned potential PET-OMat, first guess at the structure, which DFT may not use (8 atoms): 11 s on 4 vCPUs (AMD EPYC).", "r²SCAN single point (8 atoms, 90 k-points, spin-polarised): 3.0 min on 4 vCPUs (Intel Xeon).", "r²SCAN relaxation, 2 runs (spin-polarised): 17 s (8 atoms, 420 k-points, 6 steps) and 83 s (16 atoms, 180 k-points, 9 steps) on 16 vCPUs.", "r²SCAN single point, 17 runs (8 atoms, light settings): from 28 s (504 k-points) to 1.9 min (504 k-points, spin-polarised) on 4 vCPUs (Intel Xeon), summing to 14 min.", "r²SCAN single point, 34 runs (spin-polarised): from 11 s (16 atoms, 240 k-points, light settings) to 87 s (16 atoms, 256 k-points, light settings) on 16 vCPUs, summing to 21 min.", "r²SCAN single point with band energies (8 atoms, 864 k-points, bands at 347 k-points, spin-polarised): 39 s on 16 vCPUs (Intel Xeon).", "r²SCAN single point with density of states (8 atoms, 216 k-points, 1,728-point k-mesh for the density of states, spin-polarised): 17 s on 16 vCPUs (AMD EPYC).", "r²SCAN+SOC single point with density of states (8 atoms, 216 k-points, 1,728-point k-mesh for the density of states): 95 s on 16 vCPUs (Intel Xeon).", "Together these used 7.8 vCPU-hours."]}}